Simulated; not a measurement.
{"property": "binding energies and charge levels of a defect pair", "host": "wurtzite GaN", "formula": "GaN", "space_group": "P6_3mc", "defect": "As on a site of N next to Cd on a site of Ga", "symbol": "As_N–Cd_Ga", "method": "The defects' values and the gaps are calculated by DFT, and not measured. The main ones are the hybrid HSE06's, with r²SCAN's beside them where those were obtained. The program is the DFT code, a plane-wave PAW code, at 420 eV, with one mean-value k-point in each supercell. In every functional the cell is held at r²SCAN's lattice, and the host's sites and the distances between them are r²SCAN's. At each charge r²SCAN relaxed many starts in the small cell (sites, bonds made or broken, spins and random moves), and the best of those in the main cell. HSE06 then relaxed the best few at the charges that might be stable, with further starts where a carrier might settle on one atom. Charged cells have Kumagai and Oba's correction (Phys. Rev. B 89, 195205), by our own code, with the static permittivity. Band edges are the perfect crystal's in the same functional, a hybrid's from a coarse mesh plus r²SCAN's change to a fine one, and they aren't shifted to the measured gap. As a check of the size, r²SCAN's lowest structures were relaxed again in the large cell. There is no spin–orbit coupling, dispersion term or vibrational energy. Each run's spin is collinear and fixed. Open shells with no net spin were tried only on dangling bonds in a covalent crystal, or where some moments had turned over by themselves. Holes on separate anions were mostly tried only with parallel spins, so their net spin is undecided.", "known_error": "Against 60 measured levels of pairs, most of them in Si and none a deep one in an oxide, this method's HSE06 missed by 0.09 eV on average and by at most 0.42, so close levels or spins may be in the wrong order, and 14 of the 60 came out metastable or at or beyond a band's edge. Against 18 measured binding energies HSE06 missed by 0.21 eV on average and by at most 0.74, nearly always binding too strongly. Other functionals' values weren't checked against measurements. Levels in wide-gap oxides and nitrides are probably less sure, since they move with the share of exact exchange. The large cell moved about 95% of r²SCAN's levels and bindings by 0.09 eV or less, though it tends to move a layered host's further. Searching 61 defects again, with three times the random moves, found a lower state in HSE06 for 5 of them, by 0.2 to 0.5 eV, and at 7 of 183 stable charges.", "definitions": "The two parts are nearest neighbours of their kinds of site, and an interstitial lies beside its partner or on an atom beside it. A binding energy is the separate parts' energy less the pair's, so it's positive where they attract. At a fixed charge the parts share it in the cheapest way that their counted states allow, which may leave a hole (h⁺) or an electron (e⁻) to the crystal. At a given Fermi level each has its own stable charge, and electrons come and go at that level. A neutral defect is the lowest of its neutral state and its charged ones with their carriers given to the crystal, at the band's edge or self-trapped. Each charge has the lowest sites, shape and spin that were found for it, so a level may join states on unlike sites. Levels are thermodynamic. Stable charges, structures and unlabelled values are HSE06's. A level at or just beyond an edge is of a localised state, and may lie inside the real gap, above all where HSE06's is too narrow. Another functional's values are for the same charges, from its own valence band, and may lie outside its own gap. They're left out where no such state was obtained in it, or its lowest isn't counted. A state isn't counted if a carrier has over 30% of its weight spread on the far half of the atoms, so shallow, hydrogen-like levels are missing, and such a donor or acceptor shows as charged across the gap. Nor is one in which the host breaks down at an extreme charge, by joining its anions with more holes than the parts bring or by further atoms leaving their sites, though most that have a milder charge's shape do count, as do most pairs with v_O at +2. Such states weren't searched in full. A state's energy is its cell's less the perfect cell's, with its electrons exchanged at the valence band's top and no reservoir for its atoms. Its nearest atoms are in Å from its middle. An atom's moment is the spin in its share of the cell, which can be a neighbour's dangling bond's. A small v is a vacancy.", "notes_with_values_in_HSE06_unless_they_name_another_method": ["Some of these results are doubtful; see the notes after them."], "band_gap_eV": {"HSE06": 3.2, "r2SCAN": 2.35}, "binding_energies": {"at_fixed_charge": [{"reaction": "As_N(+1) + Cd_Ga(+1) + h⁺ → As_N–Cd_Ga(+3)", "binding_eV": {"HSE06": 1.76}}, {"reaction": "As_N(+1) + Cd_Ga(0) → As_N–Cd_Ga(+1)", "binding_eV": {"HSE06": 0.95, "r2SCAN": 0.77, "r2SCAN_in_the_large_cell": 0.79}}, {"reaction": "As_N(0) + Cd_Ga(0) → As_N–Cd_Ga(0)", "binding_eV": {"HSE06": 0.85, "r2SCAN": 0.66, "r2SCAN_in_the_large_cell": 0.68}}, {"reaction": "As_N(0) + Cd_Ga(-1) → As_N–Cd_Ga(-1)", "binding_eV": {"HSE06": -0.19, "r2SCAN": -0.2, "r2SCAN_in_the_large_cell": -0.18}}], "by_fermi_level_in_HSE06": [{"fermi_level": "the valence band's top", "reaction": "As_N(+1) + Cd_Ga(0) → As_N–Cd_Ga(+3) + 2 e⁻", "binding_eV": {"HSE06": 1.77}}, {"fermi_level": "mid-gap", "reaction": "As_N(0) + Cd_Ga(-1) → As_N–Cd_Ga(-1)", "binding_eV": {"HSE06": -0.19}}, {"fermi_level": "the conduction band's bottom", "reaction": "As_N(0) + Cd_Ga(-1) → As_N–Cd_Ga(-1)", "binding_eV": {"HSE06": -0.19}}], "between_neutral_defects_in_HSE06": {"binding_eV": {"HSE06": 0.85}, "with_their_carriers_in_the_crystal": []}, "further_apart_in_r2SCAN": {"charge": -1, "about": "Some pairings beyond nearest neighbours, on the nearest pair's kinds of site, each relaxed once at its spin, with no search. A negative energy means that it's bound more strongly.", "pairings": [{"sites_apart_Å": 3.23, "energy_above_the_nearest_pair_eV": {"r2SCAN": -0.62}}, {"sites_apart_Å": 3.73, "energy_above_the_nearest_pair_eV": {"r2SCAN": -0.34}}, {"sites_apart_Å": 3.74, "energy_above_the_nearest_pair_eV": {"r2SCAN": -0.3}}, {"sites_apart_Å": 3.74, "energy_above_the_nearest_pair_eV": {"r2SCAN": -0.28}}, {"sites_apart_Å": 4.54, "energy_above_the_nearest_pair_eV": {"r2SCAN": -0.14}}, {"sites_apart_Å": 4.54, "energy_above_the_nearest_pair_eV": {"r2SCAN": -0.13}}]}}, "stable_charges_in_HSE06": [3, 1, 0, -1], "charge_transition_levels": [{"transition": "(+3/+1)", "above_valence_band_eV": {"HSE06": 0.41}, "below_conduction_band_in_HSE06_eV": 2.78}, {"transition": "(+1/0)", "above_valence_band_eV": {"HSE06": 0.5, "r2SCAN": 0.17, "r2SCAN_in_the_large_cell": 0.17}, "below_conduction_band_in_HSE06_eV": 2.7}, {"transition": "(0/-1)", "above_valence_band_eV": {"HSE06": 1.51, "r2SCAN": 1.09, "r2SCAN_in_the_large_cell": 1.1}, "below_conduction_band_in_HSE06_eV": 1.69}], "levels_of_metastable_charges_between": [{"transition": "(+3/+2)", "above_valence_band_eV": {"HSE06": 0.91}, "below_conduction_band_in_HSE06_eV": 2.29}], "parts_alone": {"As_N": {"stable_charges_in_HSE06": [1, 0], "charge_transition_levels": [{"transition": "(+1/0)", "above_valence_band_eV": {"HSE06": 0.4, "r2SCAN": 0.06, "r2SCAN_in_the_large_cell": 0.05}, "below_conduction_band_in_HSE06_eV": 2.79}]}, "Cd_Ga": {"stable_charges_in_HSE06": [0, -1], "charge_transition_levels": [{"transition": "(0/-1)", "above_valence_band_eV": {"HSE06": 0.47, "r2SCAN": 0.24, "r2SCAN_in_the_large_cell": 0.23}, "below_conduction_band_in_HSE06_eV": 2.73}]}}, "states": [{"method": "HSE06", "charge": 6, "stable_for_fermi_levels_eV": null, "net_spin_μB": 1, "structure": "One Cd lies between the sites, with 3 N at 2.17 to 2.81 Å, 1 Ga at 2.61 Å and 1 As at 2.68 Å. One As lies between the sites, with 4 N at 1.75 to 1.88 Å, 2 Ga at 2.55 to 2.69 Å and 1 Cd at 2.68 Å. A 4-fold site of Ga is empty, 1.08 Å from the Cd and 1.66 Å from the As. A 4-fold site of N is empty, 1.04 Å from the Cd and 3.35 Å from the As. The two empty sites are 1.95 Å apart. Those two atoms are 2.68 Å apart. Of the host's other atoms, these have drawn together: Ga–N from 3.23 to 2.25 Å. Of the host's other atoms, these have drawn apart: Ga–N from 1.95 to 3.14 Å, Ga–N from 1.95 to 2.85 Å and Ga–N from 1.95 to 2.98 Å. Its largest moments, in μB, are 0.28 on Cd and 0.10 on Ga.", "energy_eV": {"HSE06": -8940.948}, "of_which_Kumagai_Oba_correction_eV": 6.034}, {"method": "HSE06", "charge": 5, "stable_for_fermi_levels_eV": null, "net_spin_μB": 0, "structure": "One As lies between the sites, with 3 N at 1.89 to 1.94 Å and 1 Cd at 2.53 Å. One Cd lies between the sites, with 5 N at 2.04 to 2.41 Å, 1 As at 2.53 Å and 4 Ga at 2.53 to 2.62 Å. A 4-fold site of N is empty, 1.55 Å from the As and 3.46 Å from the Cd. A 4-fold site of Ga is empty, 1.13 Å from the As and 1.54 Å from the Cd. The two empty sites are 1.95 Å apart. Those two atoms are 2.53 Å apart. Of the host's other atoms, these have drawn together: Ga–N from 3.23 to 2.26 Å. Of the host's other atoms, these have drawn apart: Ga–N from 1.95 to 2.61 Å.", "energy_eV": {"HSE06": -8941.933}, "of_which_Kumagai_Oba_correction_eV": 4.667}, {"method": "HSE06", "charge": 4, "stable_for_fermi_levels_eV": null, "net_spin_μB": 1, "structure": "One Cd lies 0.78 Å from a 4-fold site of Ga, with 3 N at 2.00 to 2.55 Å, 1 As at 2.42 Å and 1 Ga at 2.66 Å. One As lies between the sites, with 2 N at 1.88 to 1.89 Å, 1 Cd at 2.42 Å and 2 Ga at 2.59 to 2.64 Å. A 4-fold site of N is empty, 2.53 Å from the Cd and 1.44 Å from the As. Those two atoms are 2.42 Å apart. Of the host's other atoms, these have drawn together: Ga–Ga from 3.18 to 2.66 Å, Ga–Ga from 3.18 to 2.65 Å and Ga–N from 3.23 to 2.14 Å. Of the host's other atoms, these have drawn apart: Ga–N from 1.95 to 2.66 Å. Its largest moments, in μB, are 0.46 on As.", "energy_eV": {"HSE06": -8941.699}, "of_which_Kumagai_Oba_correction_eV": 3.139}, {"method": "HSE06", "charge": 3, "stable_for_fermi_levels_eV": [0.0, 0.41], "net_spin_μB": 0, "structure": "One As lies between the sites, with 2 N at 1.85 to 1.87 Å, 1 Cd at 2.40 Å and 2 Ga at 2.57 to 2.62 Å. One Cd lies between the sites, with 3 N at 2.15 to 2.55 Å, 1 As at 2.40 Å and 4 Ga at 2.56 to 2.74 Å. A 4-fold site of N is empty, 1.85 Å from the As and 1.47 Å from the Cd. A 4-fold site of Ga is empty, 1.01 Å from the As and 1.78 Å from the Cd. The two empty sites are 1.95 Å apart. Those two atoms are 2.40 Å apart.", "energy_eV": {"HSE06": -8942.417}, "of_which_Kumagai_Oba_correction_eV": 1.968, "nearest_atoms": ["As 0.71 -0.60 0.70", "Cd -0.59 0.80 -0.75", "N 0.75 0.27 2.33", "N 2.32 -0.63 -0.24", "N 0.70 2.49 -0.43", "Ga -0.76 -2.69 0.50", "Ga -2.80 0.51 0.52", "N -2.45 2.23 -0.32", "N 0.74 0.43 -2.89", "Ga -0.86 -0.61 -2.93", "Ga 2.41 -2.57 0.36", "Ga 0.80 2.40 -2.35"], "next_state_found": {"method": "HSE06", "higher_by_eV": {"HSE06": 1.62}, "net_spin_μB": 0, "structure": "One As lies on a 4-fold site of N, with 3 Ga at 2.34 to 2.39 Å and 1 Cd at 2.45 Å. One Cd lies 0.58 Å from a 4-fold site of Ga, with 4 N at 2.10 to 2.55 Å and 1 As at 2.45 Å. Those two atoms are 2.45 Å apart."}}, {"method": "HSE06", "charge": 2, "stable_for_fermi_levels_eV": null, "net_spin_μB": 1, "structure": "One As lies 0.69 Å from a 4-fold site of N, with 1 N at 1.93 Å, 2 Ga at 2.34 to 2.35 Å and 1 Cd at 2.52 Å. One Cd lies 0.90 Å from a 4-fold site of Ga, with 3 N at 2.08 to 2.18 Å, 1 As at 2.52 Å and 1 Ga at 2.66 Å. Those two atoms are 2.52 Å apart. Of the host's other atoms, these have drawn apart: N–Ga from 1.95 to 2.97 Å. Its largest moments, in μB, are 0.46 on As.", "energy_eV": {"HSE06": -8941.511}, "of_which_Kumagai_Oba_correction_eV": 0.986}, {"method": "HSE06", "charge": 1, "stable_for_fermi_levels_eV": [0.41, 0.5], "net_spin_μB": 0, "structure": "One Cd lies 0.52 Å from a 4-fold site of Ga, with 4 N at 2.12 to 2.63 Å and 1 As at 2.48 Å. One As lies on a 4-fold site of N, with 3 Ga at 2.31 Å and 1 Cd at 2.48 Å. Those two atoms are 2.48 Å apart.", "energy_eV": {"HSE06": -8941.592}, "of_which_Kumagai_Oba_correction_eV": 0.351, "nearest_atoms": ["Cd 0.00 0.00 -1.24", "As 0.00 0.00 1.24", "N -1.82 -1.05 -1.42", "N 1.83 -1.05 -1.42", "N 0.01 2.11 -1.42", "Ga -1.92 -1.10 1.91", "Ga 0.00 2.21 1.92", "Ga 1.91 -1.10 1.91", "N 0.01 0.01 -3.87"], "next_state_found": {"method": "HSE06", "higher_by_eV": {"HSE06": 0.05}, "net_spin_μB": 0, "structure": "One As lies on a 4-fold site of N, with 3 Ga at 2.30 to 2.32 Å and 1 Cd at 2.49 Å. One Cd lies 0.48 Å from a 4-fold site of Ga, with 3 N at 2.10 Å and 1 As at 2.49 Å. Those two atoms are 2.49 Å apart."}}, {"method": "HSE06", "charge": 0, "stable_for_fermi_levels_eV": [0.5, 1.51], "net_spin_μB": 1, "structure": "One As lies on a 4-fold site of N, with 3 Ga at 2.27 to 2.28 Å and 1 Cd at 2.47 Å. One Cd lies 0.46 Å from a 4-fold site of Ga, with 3 N at 2.12 to 2.13 Å and 1 As at 2.47 Å. Those two atoms are 2.47 Å apart. Its largest moments, in μB, are 0.48 on As and 0.10 on Cd.", "energy_eV": {"HSE06": -8941.094}, "of_which_Kumagai_Oba_correction_eV": 0, "nearest_atoms": ["As -1.01 -0.57 -0.43", "Cd 1.01 0.57 0.43", "N 2.46 -0.69 -0.47", "N 0.63 2.46 -0.47", "N 0.62 0.36 2.50", "Ga -2.80 0.55 0.40", "Ga -0.93 -2.69 0.40", "Ga -0.93 -0.53 -2.71"]}, {"method": "HSE06", "charge": -1, "stable_for_fermi_levels_eV": [1.51, 3.2], "net_spin_μB": 0, "structure": "One As lies on a 4-fold site of N, with 3 Ga at 2.24 Å and 1 Cd at 2.40 Å. One Cd lies 0.43 Å from a 4-fold site of Ga, with 4 N at 2.17 to 2.80 Å and 1 As at 2.40 Å. Those two atoms are 2.40 Å apart.", "energy_eV": {"HSE06": -8939.582}, "of_which_Kumagai_Oba_correction_eV": -0.026, "nearest_atoms": ["As 0.00 0.00 1.20", "Cd 0.00 0.00 -1.20", "N 1.86 1.07 -1.55", "N -1.86 1.07 -1.56", "N 0.00 -2.14 -1.56", "Ga 1.84 1.05 1.93", "Ga -0.01 -2.12 1.92", "Ga -1.84 1.05 1.92"]}], "search": {"charges_tried": [-3, -2, -1, 0, 1, 2, 3, 4, 5, 6, 7], "r2SCAN_relaxations_in_the_small_cell": 560, "r2SCAN_relaxations_in_the_main_cell": 58, "HSE06_relaxations": 39}, "host_crystal": {"lattice": "relaxed in r²SCAN", "primitive_cell_Å": ["3.1830 0.0000 0.0000", "-1.5915 2.7566 0.0000", "0.0000 0.0000 5.1833"], "atoms_Å": ["Ga 0.0000 1.8377 0.0001", "Ga 1.5915 0.9189 2.5917", "N 0.0000 1.8377 1.9530", "N 1.5915 0.9189 4.5447"], "static_permittivity_in_r2SCAN_xx_yy_zz": [9.6, 9.6, 10.6], "supercells": {"small": {"atoms": 72, "nearest_image_Å": 9.9}, "main": {"atoms": 156, "nearest_image_Å": 12.6, "matrix": [[3, -1, 1], [-2, -3, 2], [1, -2, -2]], "k_point": [0.23, 0.27, 0.25]}, "large": {"atoms": 312, "nearest_image_Å": 16.4}}}, "notes_on_the_results": {"notes_with_values_in_HSE06_unless_they_name_another_method": ["As_N–Cd_Ga(+3) is metastable: in r²SCAN the same atoms are 1.31 eV lower as another defect, which isn't counted and wasn't itself searched. There: One Ga lies between the sites, with 4 N at 1.90 to 2.05 Å, 1 Cd at 2.44 Å and 3 Ga at 2.59 to 2.61 Å. One As lies on a 4-fold site of Ga, with 3 N at 1.88 to 1.90 Å and 1 Cd at 2.57 Å. One Cd lies 0.67 Å from a 4-fold site of N, with 3 Ga at 2.44 to 2.45 Å, 1 As at 2.57 Å and 5 N at 2.70 to 3.13 Å. A 4-fold site of Ga is empty, 1.06 Å from the Ga, 3.24 Å from the As and 1.39 Å from the Cd.", "In HSE06, for Fermi levels from 0.00 to 0.26 eV, the atoms of As_N–Cd_Ga are lowest at the charge +4, by up to 0.26 eV, with an atom on or near another's site. That is taken as another defect and isn't counted, so the charges that are given as stable there are only metastable. There: One As lies 0.73 Å from a 4-fold site of Ga, with 2 N at 1.82 to 1.83 Å and 1 Cd at 2.44 Å. One Cd lies between the sites, with 4 N at 2.30 to 2.51 Å, 1 As at 2.44 Å and 5 Ga at 2.56 to 2.89 Å. A 4-fold site of N is empty, 1.85 Å from the As and 1.41 Å from the Cd. Those two atoms are 2.44 Å apart. Of the host's other atoms, these have drawn together: Ga–Ga from 3.18 to 2.62 Å and Ga–N from 3.23 to 2.15 Å. Its largest moments, in μB, are 0.35 on As, 0.17 on N and 0.10 on Cd.", "In r²SCAN, at some Fermi levels, the atoms of As_N–Cd_Ga are lower as another defect of charge +3, which isn't counted. There: One Ga lies between the sites, with 4 N at 1.90 to 2.05 Å, 1 Cd at 2.44 Å and 3 Ga at 2.59 to 2.61 Å. One As lies on a 4-fold site of Ga, with 3 N at 1.88 to 1.90 Å and 1 Cd at 2.57 Å. One Cd lies 0.67 Å from a 4-fold site of N, with 3 Ga at 2.44 to 2.45 Å, 1 As at 2.57 Å and 5 N at 2.70 to 3.13 Å. A 4-fold site of Ga is empty, 1.06 Å from the Ga, 3.24 Å from the As and 1.39 Å from the Cd."]}, "run_times": ["search of many r²SCAN relaxations, four at a time, in the small cell, 14 runs (72 atoms): 407 to 2,106 s each on 16 vCPUs (AMD EPYC).", "r²SCAN relaxation, in the main cell, 65 runs: 49 to 416 s each on 8 vCPUs (AMD EPYC, Intel Xeon).", "HSE06 band edges, in the primitive cell (4 atoms): 11 s on 32 vCPUs (AMD EPYC).", "r²SCAN band edges, in the primitive cell, 2 runs (4 atoms): 6 to 9 s each on 32 vCPUs (AMD EPYC).", "HSE06 relaxation, in the main cell, 40 runs: 6 to 28 s each on one H100.", "r²SCAN relaxation, in the large cell: 58 s on 32 vCPUs (AMD EPYC).", "r²SCAN relaxation, in the large cell, 4 runs: 6 to 9 s each on one H100."]}